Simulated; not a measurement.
{"formula": "SrZn3Sn2", "space_group": "C2/m", "property": "Mössbauer parameters", "of": {"nucleus": "119Sn"}, "method": {"name": "r²SCAN", "program": "dft", "known_error": "In our tests its isomer shifts missed 27 measured ones by 0.12 mm/s on average, and its splittings were typically a quarter off, and too large for tin(II)."}, "notes": ["The parameters are for atoms at rest. Velocities are for the γ ray of 23.87 keV. The splitting has the sign of eQVzz, for the excited level's tabulated quadrupole moment Q of −132 mb (Stone, IAEA, INDC(NDS)-0833, 2021). A site's number counts its element's sites in the structure's order.", "The isomer shift is against CaSnO₃ or SnO₂, from the density at the nucleus by a straight line that is fitted to the measured shifts of 27 sites. How well it ranks similar crystals hasn't been tested.", "Spin–orbit coupling is left out, which can move the gradients at and beside Sn. In our tests it moved some heavy elements' by next to nothing, and Bi's in Bi₂Se₃ by over half.", "The remaining notes are on the crystal's structure and ground state.", "r²SCAN puts grey tin, the reference for Sn, about 0.1 eV per atom too far below white tin, the metal (against the real difference in Mehl et al., arXiv:2010.07168). So a metal's formation energy can be about 0.1 eV too high for each Sn atom, as our fit to measured intermetallics also finds, with a wide scatter. That changes its energy above the hull only where elemental Sn is a competing phase."], "caution": "The crystal's structure or ground state is in some doubt; see the notes after the results.", "values": {"sites": {"Sn1": {"isomer_shift_mm_per_s": 1.87, "quadrupole_splitting_mm_per_s": 0.34, "Vzz_1e21_V_per_m2": -3.97, "asymmetry": 0.46, "Vzz_axis": "towards a neighbouring Zn"}, "Sn2": {"isomer_shift_mm_per_s": 1.89, "quadrupole_splitting_mm_per_s": -0.91, "Vzz_1e21_V_per_m2": 10.9, "asymmetry": 0.2, "Vzz_axis": "along c (towards a neighbouring Sn)"}}, "mean_isomer_shift_mm_per_s": 1.88}, "structure": {"cell": {"a": 17.223, "b": 4.556, "c": 7.756, "beta": 111.18}, "sites": [["Sr", "4i", 0.1414, 0, 0.08], ["Zn", "4i", 0.0439, 0, 0.4058], ["Zn", "4i", 0.336, 0, 0.5677], ["Zn", "4i", 0.361, 0, 0.2463], ["Sn", "4i", 0.2055, 0, 0.6819], ["Sn", "4i", 0.4951, 0, 0.8075]], "relaxed_in": "r²SCAN", "starting_structure": "a calculated one from the Alexandria database"}, "ground_state": {"method": "r²SCAN", "program": "dft", "energy_above_hull_meV_per_atom": 105, "magnetic_order": "none"}, "notes_on_the_results": {"notes": ["By Löwdin's projections, Sn1's valence shell holds 1.57 s and 3.76 p electrons, of which the p orbital along the axis of Vzz holds 1.26 electrons, and the two across it 1.25 each on average; Sn2's valence shell holds 1.50 s and 3.50 p electrons, of which the p orbital along the axis of Vzz holds 1.02 electrons, and the two across it 1.24 each on average. These counts move charge from anions to cations, so they compare only between sites with like neighbours, and to about 0.03 electron. In our tests such counts followed large changes of a gradient, but not always those of about 10%. In a few test crystals an s electron was worth about +3.6 mm/s of shift, and a p electron −0.4.", "The remaining notes are on the crystal's structure and ground state.", "The crystal's relaxation moved far from the starting structure."]}, "run_times": {"this_property": ["r²SCAN single point with electric field gradients, 2 runs (12 atoms): 28 s (405 k-points) and 43 s (648 k-points) on 16 vCPUs (Intel Xeon).", "r²SCAN single point (12 atoms, 405 k-points): 35 s on 16 vCPUs (Intel Xeon).", "Together these used 28 vCPU-minutes."]}}